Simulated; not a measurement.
{"formula": "NaPdAuO4", "space_group": "Imma", "property": "band gap", "method": {"name": "HSE06, without phonons or spin–orbit coupling, but for the values that name the coupling", "program": "dft", "known_error": "We have no test on such crystals, and in our tests on nine compounds of Pd, Pt or Ir without moments, none an oxide, fluoride or chloride, HSE06 missed the measured gap by 0.3 eV on average, either way."}, "notes": ["HSE06's band edges were sought on its k-mesh, at points where the ground state's bands lie at or near their edges, and where its own levels pointed to a narrower gap. So a place that symmetry doesn't fix is usually taken from those bands, and is only rough.", "The change that spin–orbit coupling makes to the gap is from HSE06 made self-consistent with it.", "Coordinates of k are in the reciprocal axes of the conventional cell."], "structure": {"cell": {"a": 6.091, "b": 6.09, "c": 10.013}, "sites": [["Na", "4e", 0, 0.25, 0.5979], ["Pd", "4c", 0.25, 0.25, 0.25], ["Au", "4a", 0, 0, 0], ["O", "8h", 0, 0.0405, 0.2721], ["O", "8i", 0.2086, 0.25, 0.0499]], "relaxed_in": "r²SCAN", "starting_structure": "a calculated one from the Alexandria database"}, "values": {"band_gap_eV": 1.35, "gap_type": "indirect", "valence_top_at": "zone-boundary point k = (0, 0.5, 0.5)", "conduction_bottom_at": "near k = (0.37, 0.23, 0)", "least_direct_gap_eV": 1.42, "least_direct_gap_at": "near k = (0, 0.3, 0.17)", "band_gap_with_spin_orbit_eV": 1.42, "least_direct_gap_with_spin_orbit_eV": 1.48}, "ground_state": {"method": "r²SCAN", "program": "dft", "energy_above_hull_meV_per_atom": 87, "band_gap_eV": 0.18, "band_gap_with_spin_orbit_eV": 0.22, "magnetic_order": "none"}, "notes_on_the_results": {"notes": ["The coupling changes the ground state's gap by at most a third, and on average narrows its direct gaps by under a third of the least one, so the bands are taken not to be inverted by it."]}, "run_times": {"this_property": ["HSE06 single point with band energies (14 atoms, 75 k-points, bands at 7 k-points): 29 s on 16 vCPUs (Intel Xeon).", "HSE06+SOC single point with band energies (14 atoms, 75 k-points, bands at 4 k-points): 2.4 min on 32 vCPUs (Intel Xeon).", "Together these used 85 vCPU-minutes."]}}